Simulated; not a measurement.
{"formula": "C13H15N3S", "space_group": "Cc", "property": "band gap", "method": {"name": "HSE06, without phonons or spin–orbit coupling, but for the values that name the coupling", "program": "dft", "known_error": ""}, "notes": ["HSE06's band edges were sought on its k-mesh, at points where the ground state's bands lie at or near their edges, and where its own levels pointed to a narrower gap. So a place that symmetry doesn't fix is usually taken from those bands, and is only rough.", "Coordinates of k are in the reciprocal axes of the conventional cell."], "values": {"band_gap_eV": 3.59, "gap_type": "indirect", "valence_top_at": "near k = (1, 0.28, 0)", "conduction_bottom_at": "zone-boundary point k = (1, 0, 0)", "least_direct_gap_eV": 3.62, "least_direct_gap_at": "zone-boundary point k = (1, 0, 0)", "band_gap_with_spin_orbit_eV": 3.59}, "structure": {"cell": {"a": 17.258, "b": 5.054, "c": 14.587, "beta": 112.83}, "sites": [["C", "4a", 0, -0.0051, 0], ["C", "4a", 0.0115, 0.1716, 0.1573], ["C", "4a", 0.0328, 0.1831, 0.0746], ["C", "4a", 0.1086, 0.4683, 0.7544], ["C", "4a", 0.1138, 0.3373, 0.8401], ["C", "4a", 0.1661, 0.1309, 0.9012], ["C", "4a", 0.226, 0.0175, 0.3876], ["C", "4a", 0.2453, 0.2759, 0.5448], ["C", "4a", 0.273, 0.2321, 0.459], ["C", "4a", 0.3277, 0.2039, 0.2894], ["C", "4a", 0.4239, 0.2937, 0.089], ["C", "4a", 0.4457, 0.3001, 0.0068], ["C", "4a", 0.4568, 0.4776, 0.1648], ["H", "4a", 0.0159, 0.0033, 0.9352], ["H", "4a", 0.0726, 0.3387, 0.0661], ["H", "4a", 0.1436, 0.4521, 0.7077], ["H", "4a", 0.153, 0.0907, 0.9667], ["H", "4a", 0.1788, 0.3293, 0.518], ["H", "4a", 0.2544, 0.0987, 0.5907], ["H", "4a", 0.2665, 0.4178, 0.4179], ["H", "4a", 0.282, 0.4353, 0.5922], ["H", "4a", 0.3033, 0.4051, 0.2831], ["H", "4a", 0.3406, 0.1893, 0.488], ["H", "4a", 0.3437, 0.1592, 0.2258], ["H", "4a", 0.3847, 0.1843, 0.3564], ["H", "4a", 0.3815, 0.1422, 0.0948], ["H", "4a", 0.4206, 0.1563, 0.9475], ["H", "4a", 0.4419, 0.4722, 0.2302], ["N", "4a", 0.011, 0.3774, 0.3049], ["N", "4a", 0.0446, 0.3573, 0.2355], ["N", "4a", 0.0525, 0.442, 0.8676], ["S", "4a", 0.2494, 0.0396, 0.7826]], "relaxed_in": "r²SCAN+rVV10", "starting_structure": "a measured one from the Crystallography Open Database"}, "ground_state": {"method": "r²SCAN+rVV10", "program": "dft", "energy_above_hull_meV_per_atom": 220, "band_gap_eV": 2.82, "magnetic_order": "none"}, "notes_on_the_results": {"notes": ["Spin–orbit coupling doesn't change the gap in r²SCAN on this structure, and so is taken not to change HSE06's."]}, "run_times": {"this_property": ["HSE06 single point with band energies (64 atoms, 25 k-points, bands at 6 k-points): 82 s on 32 vCPUs (Intel Xeon).", "r²SCAN single point, 2 runs (64 atoms): 17 s (25 k-points) and 56 s (100 k-points) on 16 vCPUs (Intel Xeon).", "r²SCAN single point with band energies, 3 runs (64 atoms, 25 k-points): from 20 s (bands at 15 k-points) to 74 s (bands at 63 k-points) on 16 vCPUs (Intel Xeon), summing to 2.0 min.", "r²SCAN+SOC single point with band energies (64 atoms, 25 k-points, with a search for the band edges over many further k-points): 3.6 min on 16 vCPUs (Intel Xeon).", "Together these used 2.6 vCPU-hours.", "Of these, the runs added for a study of the band edges with spin–orbit coupling (methods run: r²SCAN, r²SCAN+SOC) used 1.8 vCPU-hours.", "A calculation may also rest on runs that weren't added for it."]}}